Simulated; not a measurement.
{"fragment": "Al(acac)(CH3)", "formula": "AlC6H10O2", "abbreviations": {"acac": "acetylacetonate, C5H7O2"}, "face": "Ru(0001)", "about": "Part of a network of reactions for the thermal atomic layer deposition of Ru on itself. The slab was cut from the crystal at rev-vdW-DF2's lattice (a = 2.711, c = 4.276 Å), and is 6.4 Å thick, with its lowest 50% of atoms held. In rev-vdW-DF2's tests of this slab with Cl, CO and an adatom, a finer k-mesh than the energies' moved an energy of adsorption by up to 0.01 eV (0.5%), a wider cell (where the site was the same) by 0.01 eV (0.6%), and more held layers by 0.07 eV (3.3%), where the percentages are of those energies' mean size.", "method": "Plane-wave PAW DFT. rev-vdW-DF2 made the structures and vibrations, from starts that learned potentials proposed, and r²SCAN+rVV10, optB88-vdW and RPBE are single points on those structures. optB88-vdW is close kin to rev-vdW-DF2, so their agreement shows little, and RPBE has no dispersion, so it binds large fragments too weakly. A star marks what is adsorbed. Each fragment is alone in its cell on a clean face, where a film that grows is crowded and rough. Energies are electronic, with no zero-point energy unless they say so. The slab is Ru64, with its lowest 32 atoms held, in a cell of 1.02 nm² by 25 Å, with a dipole correction. Its k-mesh is 2×2 shifted for structures and 3×3 shifted for energies, which are extrapolated from a Gaussian smearing of 0.2 eV. Each energy had a search for lower electronic states. rev-vdW-DF2's also tested for a magnet, and the other methods have spin only where it found one. Free molecules and solids were relaxed in rev-vdW-DF2 too, in cells and meshes of their own, and each method has one cutoff for them and the slab. Atoms count as bonded within 1.22 times the sum of their covalent radii plus 0.1 Å, and hollows of different stacking aren't told apart. Wavenumbers are with the slab held still, so by the reduced mass the stretch of a bond to one of its atoms is too low, by up to about half where that atom is much the lighter.", "search": "The learned potential PET-MAD relaxed 112 starts, which were made by docking it at random sites. It then tried 96 changes to the lowest. Another learned potential relaxed 144 more starts. DFT relaxed 5 of the proposed structures.", "known_errors": ["Against 9 binding energies of H, O and small molecules on Ru, Rh and Ir, derived from measurements, the mean absolute error was 0.33 eV (29% of the mean size) in rev-vdW-DF2, 0.49 (43%) in r²SCAN+rVV10, 0.33 (29%) in optB88-vdW and 0.29 (25%) in RPBE. In rev-vdW-DF2, all of them were too strong. RPBE's error is mostly that of NH₃ and two alkanes, which it binds too weakly or not at all. In rev-vdW-DF2, 7 differences between them of over 0.2 eV (0.61 on average) were 25% off, and 100% had the right sign. So rev-vdW-DF2 missed our pass mark (0.2 eV and 25%, with differences under 50% off and 85% right in sign). Trends between faces are barely tested. No measured case had a halogen, a precursor or a large ligand, or was on Mo or a compound.", "In all 26 whole reactions that were checked against tabulated enthalpies (of metal halides, carbonyls and RuO₄), all four methods put the way from the gaseous precursor to the film too far uphill, by a mean 1.6 to 1.9 eV a molecule (47% to 57% of the mean size). Their spread doesn't show this error, and how it's shared among the steps is unknown.", "A random 75 early fragments were searched again, about three times as hard and from another seed. In rev-vdW-DF2 that found a state over 0.1 eV lower (3% of a mean formation energy) in 6 of them, by at most 0.8 eV. The larger ones among them had had about 50 to 65 starts on PET-MAD, where later ones have 112."], "first_starts_that_became_something_else_on_PET-MAD": {"Al(CH3C(O)CC(CH3)O)(CH3)* + H*": 7, "AlH(CH3C(O)CC(CH3)O)(CH3)*": 2, "Al(acac)* + CH3*": 1}, "formation_energy_eV": {"reaction": "Al(solid) + 6 CH4(g) + 2 H2O(g) → Al(acac)(CH3)* + 9 H2(g)", "rev-vdW-DF2": 1.64, "r²SCAN+rVV10": 1.89, "optB88-vdW": 1.4, "RPBE": 4.88, "range": "3.48 eV, 142% of their mean size (0.49 eV without RPBE)", "signs": "agree"}, "in_rev-vdW-DF2": {"bonded": "Al to 3 Ru; C to 1 Ru (×3); O to 1 Ru (×2)", "bonds_to_the_slab_Å": {"Al1–Ru(s)": [2.67, 2.7, 2.88], "C10–Ru(s)": [2.24], "O11–Ru(s)": [2.22], "C12–Ru(s)": [2.25], "C14–Ru(s)": [2.23], "O19–Ru(s)": [2.12]}, "own_bonds_Å": {"Al1–C2": 1.96, "C6–C10": 1.51, "Al1–O11": 1.84, "C10–O11": 1.39, "C10–C12": 1.43, "C12–C14": 1.47, "C14–C15": 1.52, "Al1–O19": 1.85, "C14–O19": 1.43}, "bader_charge_e": -0.09, "bader_charges_e": {"Al1": 2.23, "C2": -0.7, "C6": 0.03, "C10": 0.42, "O11": -1.24, "C12": -0.12, "C14": 0.36, "C15": 0.03, "O19": -1.22}, "work_function_eV": {"clean": 5.3, "with_it": 4.48}, "d_band_centre_of_the_bonded_atoms_when_clean_eV": -1.46, "largest_move_of_a_slab_atom_Å": 0.12, "wavenumbers_cm-1": "64 86 89 94 106 122 158 174 211 240 251 267 279 295 309 344 376 406 454 481 541 567 631 643 658 672 792 813 855 926 986 990 1000 1035 1137 1158 1177 1236 1344 1352 1371 1390 1393 1401 1413 1420 1428 2792 2889 2917 2928 2984 3006 3008 3021 3022 3035", "poses_and_their_eV_above_it_on_the_structures_mesh": [["Al to 3 Ru; C to 1 Ru (×3); O to 1 Ru (×2)", 0.0], ["Al to 3 Ru; C to 1 Ru (×3); O to 1 Ru (×2)", 0.02], ["Al to 3 Ru; C to 1 Ru (×4); O to 1 Ru (×2); H to 1 Ru", 0.09], ["Al to 3 Ru; C to 1 Ru (×3); O to 1 Ru (×2); H to 1 Ru", 0.11]], "structure_Å": "Al1 0.00 0.00 2.23; C2 -0.04 1.02 3.90; H3 -0.99 1.57 4.00; H4 0.06 0.34 4.77; H5 0.78 1.75 3.93; C6 -1.98 -3.54 2.83; H7 -2.08 -3.22 3.89; H8 -1.79 -4.62 2.80; H9 -2.97 -3.35 2.36; C10 -0.89 -2.74 2.17; O11 -1.21 -1.39 2.17; C12 0.45 -3.24 2.18; H13 0.56 -4.26 2.58; C14 1.72 -2.49 2.10; C15 2.75 -2.80 3.16; H16 2.38 -2.49 4.16; H17 3.69 -2.26 2.96; H18 2.97 -3.88 3.19; O19 1.49 -1.08 2.03; Ru(s) -0.28 1.50 0.04; Ru(s) 1.16 -0.87 -0.05; Ru(s) -1.65 -0.92 0.05; Ru(s) -0.32 -3.29 0.08; Ru(s) 2.41 -3.19 0.11"}, "run_times": ["a search for a fragment's poses with the learned potential PET-MAD (83 atoms): 497 s on 16 vCPUs (AMD EPYC).", "relaxations with a learned potential, and not DFT (83 atoms): 24 s on one shared H100.", "rev-vdW-DF2 relaxation of a slab, 6 runs (64 to 83 atoms): 29 to 370 s each on 16 vCPUs (AMD EPYC, Intel Xeon).", "rev-vdW-DF2 single point on a slab, with a search for lower electronic states, 4 runs (64 to 83 atoms): 18 to 352 s each on 16 vCPUs (AMD EPYC).", "r²SCAN+rVV10 single point on a slab, with a search for lower electronic states, 2 runs (64 to 83 atoms): 115 to 171 s each on 16 vCPUs (AMD EPYC).", "optB88-vdW single point on a slab, with a search for lower electronic states, 2 runs (64 to 83 atoms): 35 to 145 s each on 16 vCPUs (AMD EPYC, Intel Xeon).", "RPBE single point on a slab, with a search for lower electronic states, 2 runs (64 to 83 atoms): 31 to 53 s each on 16 vCPUs (AMD EPYC).", "rev-vdW-DF2 force constants of an adsorbate by finite differences in the DFT code, 4 runs (83 atoms): 368 to 1,465 s each on 16 vCPUs (AMD EPYC, Intel Xeon)."]}